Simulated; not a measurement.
{"step": "Hf(N(CH3)2)Cp(NH)* → Hf(N(CH3)2)(Cp)* + NH*", "abbreviations": {"Cp": "cyclopentadienyl, C5H5"}, "face": "HfN(100)", "about": "Part of a network of reactions for the thermal atomic layer deposition of HfN on itself. The slab was cut from the crystal at rev-vdW-DF2's lattice (a = 4.529 Å), and is 6.9 Å thick, with its lowest 50% of atoms held and Hf and N outermost. In rev-vdW-DF2 it had the lowest surface energy of 6 endings with the film's own formula, of 6 low-index faces that aren't polar, each in its smallest cell. In rev-vdW-DF2's tests of this slab with Cl, CO and an adatom, a finer k-mesh than the energies' moved an energy of adsorption by up to 0.02 eV (1.1%), a wider cell (where the site was the same) by 0.01 eV (0.6%), and more held layers by 0.07 eV (3.0%), where the percentages are of those energies' mean size. Its low work function can bring the program's warning of density in the vacuum, but 7.5 Å more vacuum moved the energies of NH₃, NH₂ and Br by at most 0.001 eV (0.1% of their binding). Vibrations are taken on a rigid slab, so by the reduced mass the stretch of a bond to one of its N, other than H's, can be a quarter or more too low.", "method": "Plane-wave PAW DFT in our DFT code. rev-vdW-DF2 made the structures and vibrations, from starts that learned potentials proposed, and r²SCAN+rVV10, optB88-vdW and RPBE are single points on those structures. optB88-vdW is close kin to rev-vdW-DF2, so their agreement shows little, and RPBE has no dispersion, so it binds large fragments too weakly. A star marks what is adsorbed. Each fragment is alone in its cell on a clean face, where a film that grows is crowded and rough. Energies are electronic, with no zero-point energy unless they say so. The slab is Hf60N60, with its lowest 60 atoms held, in a cell of 1.54 nm² by 25 Å, with a dipole correction. Its k-mesh is 2×2 shifted for structures and 3×3 shifted for energies, which are extrapolated from a Gaussian smearing of 0.2 eV. Each energy had a search for lower electronic states. rev-vdW-DF2's also tested for a magnet, and the other methods have spin only where it found one. Wavenumbers are with the slab held still, so by the reduced mass the stretch of a bond to one of its atoms is too low, by up to about half where that atom is much the lighter. Reactants and products are each at their lowest found, and apart, from runs that aren't among those timed here. Atoms count as bonded within 1.22 times the sum of their covalent radii plus 0.1 Å, and hollows of different stacking aren't told apart.", "search": "The learned potential PET-MAD began 18 scans and 40 guesses with the bonds half made, and refined the lowest, which it also tried at 24 other places. Another learned potential climbed from 32 copies of the lowest tops. DFT tried 2 of the lowest paths, and a lower one may exist. Moves between sites and conformers are taken to be faster than the step. One calculator jumped between all these structures, which is the likely cause of any warning on its trajectory's energy.", "known_errors": ["Against 15 barriers of small molecules on Ru, Rh, Ir and NiAl, derived from measurements (three are those of functionals that match molecular beams, one of them RPBE), the mean absolute error was 0.41 eV (46% of the mean size) in rev-vdW-DF2, 0.50 (55%) in r²SCAN+rVV10, 0.35 (39%) in optB88-vdW and 0.16 (18%) in RPBE. On average rev-vdW-DF2 put the 7 from the gas 0.56 eV (77%) too low, the 5 splittings on the surface 0.29 eV (31%) too low and the 3 recombinations 0.28 eV (22%) too high. In rev-vdW-DF2, 29 differences between them of over 0.2 eV (0.87 on average) were 58% off, and 86% had the right sign. So rev-vdW-DF2 missed our pass mark (0.2 eV and 25%, with differences under 50% off and 85% right in sign). RPBE met it. Trends between faces are barely tested. No measured case had a halogen, a precursor or a large ligand, or was on Mo or a silicide.", "In all 26 whole reactions that were checked against tabulated enthalpies (of metal halides, carbonyls and RuO₄), all four methods put the way from the gaseous precursor to the film too far uphill, by a mean 1.6 to 1.9 eV a molecule (47% to 57% of the mean size). Their spread doesn't show this error, and how it's shared among the steps is unknown.", "A random 162 steps were searched again on PET-MAD alone, about three times as hard and from another seed. In rev-vdW-DF2 its top was over 0.1 eV lower (about 14% of a typical barrier) in 24, and that much higher in 11. Only 10 of the lower ones were converged saddles that lead to the products, and those were at most 0.5 eV lower.", "As a test of the program alone, VASP made r²SCAN+rVV10 single points on the same structures for 1099 steps of smaller fragments without spin. Its barriers differed from our DFT code's by a mean 0.004 eV (0.6% of their mean size), and by at most 0.03."], "outcome": "The top is a saddle that was converged on DFT's forces, with a negative curvature along its mode. DFT relaxations from its two sides gave the structures before and after it. Those could stop at 0.05 eV/Å, so either may be a shelf and no true minimum.", "top_above_the_reactants_eV": {"rev-vdW-DF2": 2.07, "r²SCAN+rVV10": 2.07, "optB88-vdW": 2.04, "RPBE": 2.14, "range": "0.10 eV, 5% of their mean size (0.03 eV without RPBE)"}, "reaction_energy_eV": {"rev-vdW-DF2": 1.71, "r²SCAN+rVV10": 1.59, "optB88-vdW": 1.61, "RPBE": 1.49, "range": "0.22 eV, 14% of their mean size (0.12 eV without RPBE)", "signs": "agree"}, "rates": {"about": "By transition-state theory, at kT/h over the highest in free energy of the top and the two sides, with no tunnelling, diffusion or count of equivalent paths. Where two fragments meet, a constant is per site, and is to be multiplied by both coverages. The adsorbate's atoms vibrate harmonically on a rigid slab, with imaginary modes and those under 50 cm⁻¹ raised to that, which understates the entropy of what is loosely bound.", "°C": [200, 300, 400], "forward": {"rev-vdW-DF2_zero_point_change_to_the_top_eV": -0.06, "rev-vdW-DF2_prefactor_over_the_top_at_300_°C_per_s": "6.5e+12", "log10_rate_constant_per_s": {"rev-vdW-DF2": [-8.7, -4.9, -2.2], "r²SCAN+rVV10": [-8.6, -4.8, -2.2], "optB88-vdW": [-8.4, -4.6, -2.0], "RPBE": [-9.4, -5.5, -2.7], "range": [1.0, 0.9, 0.7], "range_without_RPBE": [0.3, 0.3, 0.2]}}, "backward": {"rev-vdW-DF2_zero_point_change_to_the_top_eV": -0.01, "rev-vdW-DF2_prefactor_over_the_top_at_300_°C_per_s": "1.4e+12", "log10_rate_constant_per_s": {"rev-vdW-DF2": [8.4, 9.0, 9.5], "r²SCAN+rVV10": [7.3, 8.1, 8.7], "optB88-vdW": [7.7, 8.4, 9.0], "RPBE": [5.4, 6.6, 7.4], "range": [3.0, 2.4, 2.1], "range_without_RPBE": [1.1, 0.9, 0.8]}}}, "in_rev-vdW-DF2": {"apart": {"Hf(N(CH3)2)Cp(NH)*": "Hf to 4 Hf and 1 N; N to 1 Hf (×2)", "Hf(N(CH3)2)(Cp)*": "Hf to 4 Hf and 1 N; N to 1 Hf; C to 1 Hf", "NH*": "N to 1 Hf"}, "along_the_path": {"before": {"eV_against_the_top_on_the_structures_mesh": -2.06, "parting_Hf1–N21_Å": 2.02, "bonded": "Hf to 4 Hf and 1 N; N to 1 Hf (×2)"}, "top": {"eV_against_the_top_on_the_structures_mesh": 0.0, "parting_Hf1–N21_Å": 3.08, "bonded": "Hf to 4 Hf and 1 N; N to 1 Hf; N to 2 Hf"}, "after": {"eV_against_the_top_on_the_structures_mesh": -0.27, "parting_Hf1–N21_Å": 3.85, "bonded": "Hf to 4 Hf and 1 N; N to 1 Hf; C to 1 Hf; N to 2 Hf"}}, "at_the_top": {"bonds_to_the_slab_Å": {"Hf1–N(s)": [2.16], "Hf1–Hf(s)": [3.05, 3.09, 3.23, 3.24], "N6–Hf(s)": [2.32], "N21–Hf(s)": [2.08, 2.46]}, "own_bonds_Å": {"Hf1–N6": 2.24, "C2–N6": 1.48, "N6–C7": 1.47, "Hf1–C11": 2.47, "Hf1–C13": 2.49, "C11–C13": 1.44, "Hf1–C15": 2.5, "C13–C15": 1.42, "Hf1–C17": 2.5, "C15–C17": 1.43, "Hf1–C19": 2.47, "C11–C19": 1.43, "C17–C19": 1.42}, "bader_charge_e": -1.04, "bader_charges_e": {"Hf1": 1.49, "C2": 0.26, "N6": -1.22, "C7": 0.3, "C11": -0.27, "C13": -0.16, "C15": -0.16, "C17": -0.16, "C19": -0.16, "N21": -1.36}, "work_function_eV": {"clean": 2.87, "with_it": 2.95}, "d_band_centre_of_the_bonded_atoms_when_clean_eV": 1.44, "largest_move_of_a_slab_atom_Å": 0.27, "wavenumbers_cm-1": "185i 49 62 69 75 90 111 136 148 165 238 251 258 266 281 289 300 309 391 483 512 557 581 588 727 742 755 763 801 818 843 864 899 966 981 1023 1031 1046 1066 1089 1093 1113 1204 1227 1329 1343 1362 1386 1397 1399 1409 1428 1439 1453 2745 2798 2877 2884 2951 2967 2987 3121 3130 3139 3154 3272", "structure_Å": "Hf1 0.00 0.00 2.13; C2 -2.11 2.37 2.85; H3 -3.09 2.82 2.58; H4 -2.07 2.35 3.96; H5 -1.27 2.99 2.50; N6 -1.99 1.01 2.29; C7 -3.05 0.19 2.89; H8 -4.06 0.57 2.60; H9 -3.01 0.23 4.00; H10 -2.96 -0.86 2.56; C11 1.90 -1.42 2.84; H12 2.66 -1.95 2.25; C13 0.72 -2.02 3.39; H14 0.34 -3.02 3.16; C15 0.19 -1.12 4.35; H16 -0.71 -1.28 4.94; C17 1.03 0.03 4.40; H18 0.87 0.90 5.03; C19 2.08 -0.15 3.46; H20 2.89 0.55 3.27; N21 0.77 2.96 1.74; H22 1.54 3.13 2.41; Hf(s) -1.97 1.00 -0.03; Hf(s) 1.26 1.84 0.06; Hf(s) -1.15 -2.14 -0.01; Hf(s) 2.00 -1.32 -0.03; N(s) 0.02 -0.10 -0.03; Hf(s) 0.43 4.74 0.09"}}, "notes": ["Whatever has over nine atoms other than H is in a wider cell than the rest. Each energy is taken against its own cell's clean slab."], "run_times": ["a search for a fragment's poses with the learned potential PET-MAD (142 atoms): 1,361 s on 16 vCPUs (Intel Xeon).", "a search for a step's saddles with the learned potential PET-MAD (142 atoms): 1,348 s on 16 vCPUs (AMD EPYC).", "rev-vdW-DF2 search for a saddle and its ends in our DFT code, with the learned potential PET-MAD choosing the steps (142 atoms): 5,359 s on 16 vCPUs (AMD EPYC).", "rev-vdW-DF2 relaxation of a slab in our DFT code (120 atoms): 125 s on 16 vCPUs (AMD EPYC).", "a run of our DFT code that needed more memory, 2 runs (120 to 142 atoms): 1,107 to 2,267 s each on 16 vCPUs (AMD EPYC, Intel Xeon).", "rev-vdW-DF2 single point on a slab in our DFT code, with a search for lower electronic states, 2 runs (120 to 142 atoms): 928 to 1,506 s each on 32 vCPUs (AMD EPYC, Intel Xeon).", "r²SCAN+rVV10 single point on a slab in our DFT code, with a search for lower electronic states, 2 runs (120 to 142 atoms): 717 to 899 s each on 16 vCPUs (Intel Xeon).", "optB88-vdW single point on a slab in our DFT code, with a search for lower electronic states, 2 runs (120 to 142 atoms): 219 to 890 s each on 16 vCPUs (AMD EPYC, Intel Xeon).", "RPBE single point on a slab in our DFT code, with a search for lower electronic states, 2 runs (120 to 142 atoms): 162 to 243 s each on 16 vCPUs (AMD EPYC).", "rev-vdW-DF2 single point on a slab in our DFT code, with a search for lower electronic states (120 atoms): 70 s on 16 vCPUs (AMD EPYC).", "searches for saddles and their ends with a learned potential, and not DFT (142 atoms): 23 s on one shared H100.", "rev-vdW-DF2 force constants of an adsorbate by finite differences in our DFT code, 3 runs (142 atoms): 2,827 to 4,513 s each on 16 vCPUs (AMD EPYC).", "rev-vdW-DF2 force constants of an adsorbate by finite differences in our DFT code (142 atoms): 2,712 s on 32 vCPUs (Intel Xeon)."]}